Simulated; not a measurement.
{"formula": "NaCuAsO4", "space_group": "P2_1/c", "property": "magnetic ground state among collinear orders", "method": {"name": "r²SCAN+U (U = 3 eV on Cu)", "program": "dft", "known_error": "It can choose the wrong order, or give one to a crystal that really has none, and on three antiferromagnets of divalent Cu in our tests, r²SCAN with a U made the strongest coupling 1.3 to 1.9 times the measured one. Its competing phases and elements may have used any of our builds. Put on one zero, their energies agreed within 0.13 meV per atom in nine of ten, but about one magnetic run in fifty ended in another state."}, "notes": ["The moments are spins alone, and a site's is that within a sphere whose radius is about 0.4 of its atom's shortest bond.", "A label such as Cu1 counts that element's sites, in the structure's order.", "In our tests on ten oxides and oxychlorides of divalent Cu, the gap in r²SCAN with a U missed measured ones by 0.4 eV on average, and was from 1.0 too narrow to 0.4 too wide."], "caution": "Some of these results are doubtful; see the notes after them.", "structure": {"cell": {"a": 5.984, "b": 10.796, "c": 10.405, "beta": 91.44}, "sites": [["Na", "4e", 0.126, 0.1508, 0.3806], ["Na", "4e", 0.3696, 0.6308, 0.1196], ["Cu", "4e", 0.1498, 0.6182, 0.5114], ["Cu", "4e", 0.3722, 0.1004, 0.7794], ["As", "4e", 0.1264, 0.6206, 0.8237], ["As", "4e", 0.3742, 0.1364, 0.0919], ["O", "4e", 0.1046, 0.03, 0.6685], ["O", "4e", 0.1175, 0.7143, 0.9544], ["O", "4e", 0.1327, 0.7021, 0.6853], ["O", "4e", 0.1449, 0.0439, 0.089], ["O", "4e", 0.3458, 0.2332, 0.2155], ["O", "4e", 0.361, 0.5333, 0.842], ["O", "4e", 0.3845, 0.5545, 0.377], ["O", "4e", 0.4012, 0.2049, 0.9484]], "relaxed_in": "r²SCAN+U (U = 3 eV on Cu)", "starting_structure": "a measured one from the Crystallography Open Database"}, "values": {"magnetic_order": "ferrimagnetic", "kind_of_order_is_decided_in_this_method": true, "net_moment_μB_per_formula_unit": 0.0, "site_moments_μB": {"Cu1": 0.73, "Cu2": -0.74, "O2": 0.05, "O3": 0.05, "O4": 0.07, "O5": -0.04, "O8": -0.04}, "list_of_orders": [{"order": "spins opposed in all of the Cu1–Cu1 pairs at 3.12 Å, all of the Cu1–Cu2 pairs at 3.56 Å, all at 3.65 Å and all at 5.20 Å", "energy_meV_per_magnetic_atom": -8.5}, {"order": "the ground state's order (spins opposed in none of the Cu1–Cu1 pairs at 3.12 Å, all of the Cu1–Cu2 pairs at 3.56 Å, all at 3.65 Å and all at 5.20 Å)", "energy_meV_per_magnetic_atom": -7.8}, {"order": "spins opposed in none of the Cu1–Cu1 pairs at 3.12 Å, none of the Cu1–Cu2 pairs at 3.56 Å, all at 3.65 Å and none at 5.20 Å", "energy_meV_per_magnetic_atom": -6.6}, {"order": "parallel spins", "energy_meV_per_magnetic_atom": 0}]}, "ground_state": {"method": "r²SCAN+U", "program": "dft", "energy_above_hull_meV_per_atom": 0}, "notes_on_the_results": {"notes": ["By their coarse meshes of k-points, the list's energies can be several meV off.", "Its opposed Cu moments are equal, as in an antiferromagnet, and it counts as ferrimagnetic only because no symmetry relates their sites. Spins are parallel out to 3.12 Å, and opposed in all of the Cu1–Cu2 pairs at 3.56 Å and in all at 3.65 Å.", "No state is clearly lower than this one, of those found from 53 collinear starts. The list's distances and energies, per Cu, are from rougher runs with fewer k-points, on the structure relaxed from parallel spins. With the full k-points, and relaxed only where that promised a gain, this state lies 7.8 meV per Cu below parallel spins. Relaxing this order promised next to no gain, so its structure is the one to which the parallel start relaxed. The list leaves out further states, from −6.4 up.", "The electrons with a U may settle in several states, and this is the lowest that a search found in this cell."]}}